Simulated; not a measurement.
{"formula": "Ba4Ga2O7", "space_group": "P2_1/c", "property": "point defect", "of": {"defect": "Mg on Ga's site", "site": ["Ga", "4e", 0.0661, 0.0737, 0.2036]}, "method": {"name": "HSE06 supercell at one k-point, with the atoms held where r²SCAN left them after a search in PBEsol, and corrected for its size", "program": "VASP 6.6.1, with our DFT code for the band gap and the permittivities, and pydefect 0.10.1 for the correction", "known_error": "Only two deep acceptors' levels were checked, which were 0.06 and 0.13 eV deeper than measured."}, "notes": ["This Mg has no valence electron left to give once the defect's charge is −1, so at +1 the further holes are on the host's atoms. Only the nearest neighbours are listed, so longer bonds may be left out.", "The remaining notes are on the crystal's structure and ground state.", "The gap in r²SCAN is typically 20 to 30% too narrow, by our tests."], "caution": "Some of these results are doubtful; see the notes after them.", "structure": {"cell": {"a": 17.72, "b": 10.683, "c": 7.293, "beta": 98.77}, "sites": [["Ba", "4e", 0.0773, 0.0841, 0.6754], ["Ba", "4e", 0.0964, 0.7144, 0.5066], ["Ba", "4e", 0.2452, 0.2142, 0.9566], ["Ba", "4e", 0.2503, 0.5452, 0.7945], ["Ba", "4e", 0.4043, 0.7365, 0.5486], ["Ba", "4e", 0.4194, 0.1044, 0.6696], ["Ga", "4e", 0.0661, 0.0737, 0.2036], ["Ga", "4e", 0.2652, 0.5599, 0.299], ["Ga", "4e", 0.4106, 0.071, 0.187], ["O", "2a", 0, 0, 0], ["O", "4e", 0.0064, 0.6559, 0.1816], ["O", "4e", 0.1001, 0.5682, 0.8381], ["O", "4e", 0.1418, 0.1848, 0.1793], ["O", "4e", 0.1827, 0.5344, 0.4186], ["O", "4e", 0.2609, 0.0613, 0.6176], ["O", "4e", 0.2842, 0.7196, 0.2319], ["O", "4e", 0.3445, 0.1773, 0.2837], ["O", "4e", 0.3524, 0.0023, 0.9682], ["O", "4e", 0.4254, 0.5638, 0.8481], ["O", "4e", 0.4946, 0.1603, 0.1497]], "relaxed_in": "r²SCAN", "starting_structure": "a measured one from the Crystallography Open Database"}, "values": {"host_band_gap_eV": 5.04, "stable_charges": [1, -1], "transition_levels": [{"charges": "+1/-1", "above_valence_band_eV": 1.45, "below_conduction_band_eV": 3.6}]}, "ground_state": {"method": "r²SCAN", "program": "our DFT code", "energy_above_hull_meV_per_atom": 0, "magnetic_order": "none"}, "notes_on_the_results": {"notes": ["Charges from +1 to −1 were calculated, in a supercell of 156 atoms whose images lie 12.9 Å apart. There, at one mean-value k-point, away from Γ, VASP relaxed 13 defect structures with PBEsol, and then, with r²SCAN, the best at each charge that the defect held. A relaxation stops, often at its first step in the second functional, once it is predicted to gain under 4 meV more in the first or 8 meV in the second, and that gain is counted. One that runs out of steps may have up to 50 meV left. The size correction (after Kumagai and Oba) uses a static permittivity taken as 22 to 23 by axis. In our DFT code's perturbation theory with r²SCAN a polar vibration is too near zero in frequency to fix the permittivity, and that vibration is taken as real and very soft. Of three sites it is on the one that is lowest at a charge of −1, by 0.24 and 0.29 eV in PBEsol. Its other charges were started only there, and on another site its levels may differ.", "VASP then ran HSE06 on three of the defect's structures and on the perfect cell, with the atoms held. Those are the states that were stable in r²SCAN or might become so, and the hybrid hasn't tested any other charge. The valence-band top is the perfect cell's highest level, moved by r²SCAN's step from its k-point to the true top, and the gap of 5.0 eV is HSE06's by our DFT code.", "As the Fermi level rises through the gap, the defect's charge goes from +1 to −1. (+1/−1) lies 1.45 eV above the valence-band top and 3.60 eV below the conduction-band bottom. It takes more than one electron at once (negative U), and there the charge 0 lies 0.34 eV higher.", "Counting from the valence-band top, the study from r²SCAN's energies, in the same gap, has (+1/−1) at 1.35 eV.", "At a charge of −1, it has 4 O at 1.92 to 1.98 Å, where Ga had 4 O at 1.82 to 1.91 Å. At a charge of +1, it has 5 O at 1.91 to 2.18 Å, where Ga had 4 O at 1.82 to 1.91 Å, and lies 0.8 Å off the site, and one O atom has moved 1.0 Å off its site, and two O have formed a bond of 1.52 Å.", "HSE06 often makes so wide a gap too narrow, by a few tenths of an eV or, in the widest, by over 2 eV, so levels may lie further from one edge or both than is given, and one just inside the true gap may be missed."]}, "run_times": {"this_property": ["Our DFT code, r²SCAN single point (78 atoms, 12 k-points): 63 s on 4 vCPUs (Intel Xeon 6975P-C).", "Our DFT code, HSE06 single point with band energies (78 atoms, 4 k-points, bands at 1 k-point): 11 min on 32 vCPUs (AMD EPYC).", "Our DFT code, r²SCAN single point with band energies (78 atoms, 16 k-points, bands at 4 k-points): 1.9 min on 16 vCPUs (Intel Xeon).", "Our DFT code, r²SCAN DFPT Γ-point phonons, permittivity and Born charges with their ground state (78 atoms, 12 k-points, further k-points of its own for the field's response): 18 min on 16 vCPUs (AMD EPYC).", "pydefect, finite-size charge corrections, 14 runs: 2 to 3 s each on 4 vCPUs, summing to 33 s.", "Its runs, timed or not, include those on the perfect crystal, and the semilocal search for the defect's structures."]}}